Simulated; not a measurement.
{"formula": "V3Ni5", "space_group": "Cmmm", "property": "plasma frequency and Fermi velocity", "method": {"name": "r²SCAN", "program": "The DFT code and BoltzTraP2 26.3.1", "known_error": "In our tests on 28 metals, its plasma frequencies missed the measured ones by 13% in the median and were mostly too high, most of all in the magnets Fe and FeSn, at 1.7 and 2.6 times the measured."}, "notes": ["BoltzTraP2 interpolated the bands from 1245 irreducible k-points. The sums over the Fermi surface are at 300 K, without spin–orbit coupling. The plasma frequency is Drude's, unscreened. All electrons are taken to have one mean free path λ, which isn't calculated. Correlations that make electrons heavier are left out.", "These are the figures of the magnetic order that is given, and can change much with that order.", "The remaining notes are on the crystal's structure and ground state.", "r²SCAN can give a metal moments that are too large, or that the real one lacks, and can choose the wrong order."], "structure": {"cell": {"a": 7.218, "b": 7.266, "c": 3.46}, "sites": [["V", "2a", 0, 0, 0], ["V", "4h", 0.2553, 0, 0.5], ["Ni", "2b", 0.5, 0, 0], ["Ni", "4e", 0.25, 0.25, 0], ["Ni", "4j", 0, 0.2525, 0.5]], "relaxed_in": "r²SCAN", "starting_structure": "a calculated one from the Alexandria database"}, "values": {"plasma_frequency_eV": 2.23, "rms_fermi_velocity_1e5_m_per_s": 1.64, "resistivity_times_mean_free_path_1e-16_ohm_m2": 18.5, "lowest_plasma_frequency_eV": 1.88, "highest_plasma_frequency_eV": 2.41, "resistivity_times_mean_free_path_along_best_axis_1e-16_ohm_m2": 16.4, "resistivity_times_mean_free_path_along_worst_axis_1e-16_ohm_m2": 23.1}, "ground_state": {"method": "r²SCAN", "program": "dft", "energy_above_hull_meV_per_atom": 67, "magnetic_order": "antiferromagnetic"}, "notes_on_the_results": {"notes": ["The plasma frequency is 2.41 eV along b, 2.37 along a and 1.88 along c, with a root mean square of 2.23. On their own k-mesh, these sums have 0.80 states per eV and atom at the Fermi level.", "The resistivity times λ is 16.4 × 10⁻¹⁶ Ω m² along a, 17.4 along b and 23.1 along c, with a harmonic mean of 18.5."]}, "run_times": {"this_property": ["r²SCAN single point with band energies, 14 runs (16 atoms, 500 k-points, spin-polarised): from 29 s (bands at 160 k-points) to 2.0 min (bands at 311 k-points) on 16 vCPUs, summing to 17 min.", "BoltzTraP2, band interpolation and Boltzmann transport, 4 runs (16 atoms): from 7 s (28 bands, 89 irreducible k-points) to 15 s (30 bands, 1,245 irreducible k-points) on 4 vCPUs (AMD EPYC), summing to 41 s.", "Together these used 4.5 vCPU-hours."]}}